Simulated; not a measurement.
{"formula": "Rb3LiSi4", "space_group": "Pnma", "property": "refractive index and optical absorption", "method": {"name": "r²SCAN by independent particles, moved to HSE06's gap, without excitons, local fields, phonons or spin–orbit coupling", "program": "dft", "known_error": "In our tests on 54 crystals with direct gaps over 1.2 eV, it missed the refractive index measured below the gap by 3% on average, while Abbe numbers were about a quarter too high, and absorption near the edge was often only half the measured."}, "notes": ["The onsets share the error of HSE06's gap. In our tests on 150 semiconductors to which it gave 1 to 4 eV, HSE06 missed the measured gap by 0.3 eV on average, and was up to about 1 eV too narrow in ionic ones.", "The remaining notes are on the crystal's structure and ground state.", "The gap in r²SCAN is typically 20 to 30% too narrow, by our tests."], "caution": "Some of these results are doubtful; see the notes after them.", "values": {"refractive_index_at_long_wavelengths": 2.64, "electronic_permittivity": 6.98, "refractive_index_at_589_nm": 3.33, "refractive_index_at_589_nm_by_polarisation": {"along a": 3.33, "along b": 3.53, "along c": 3.13}, "birefringence_at_long_wavelengths": 0.1, "birefringence_at_589_nm": 0.401, "abbe_number": null, "onset_of_direct_absorption_at_1_per_μm_eV": 2.14, "onset_above_band_gap_eV": 0.18, "onset_of_direct_absorption_at_10_per_μm_eV": 2.37, "direct_absorption_at_589_nm_per_μm": 0.58, "efficiency_of_an_ideal_solar_cell_0.5_μm_thick_by_direct_absorption_percent": 19.5}, "structure": {"cell": {"a": 7.875, "b": 9.907, "c": 12.775}, "sites": [["Rb", "4c", 0.1486, 0.25, 0.4006], ["Rb", "8d", 0.1508, 0.0543, 0.6941], ["Li", "4a", 0, 0, 0], ["Si", "4c", 0.0108, 0.25, 0.9205], ["Si", "4c", 0.1339, 0.25, 0.0954], ["Si", "8d", 0.2259, 0.6308, 0.4533]], "relaxed_in": "r²SCAN", "starting_structure": "a guess, made by putting other elements into another crystal's structure, and relaxing or resizing it with learned potentials"}, "ground_state": {"method": "r²SCAN", "program": "dft", "energy_above_hull_meV_per_atom": 0, "magnetic_order": "none"}, "notes_on_the_results": {"notes": ["Every transition is moved up by 0.19 eV, which makes the least direct gap 1.96 eV, as in HSE06. That is also its band gap.", "The transition across r²SCAN's least direct gap, at Γ, is weak: its Kane energy 2|p|²/m is 0.61 eV, as a mean over polarisations (0.00 along a, 1.8 along b and 0.00 along c). The first transition at that point whose mean Kane energy is 1 eV or more lies 0.62 eV higher.", "Some polarisation reaches 1 per μm at 2.02 eV, and at 2.27 eV all of them do, a spread of 0.25 eV. By axis, it is first reached at 2.14 eV along a, 2.02 eV along b and 2.27 eV along c.", "Up to 9 eV, the mean ε₂, smoothed by 0.1 eV, has a peak of 13 at 3.2 eV.", "Light of 589 nm lies above the direct gap, so the index there is the real part of a complex one, which we haven't tested and which can change fast with the wavelength. The mean index rises by 0.4453 from 656 to 486 nm, for an Abbe number of 5.3, which doesn't count, since the crystal absorbs at or near those wavelengths.", "Sunlight (AM1.5G) offers 15.4 mA/cm² above the band gap of 1.96 eV, of which a film 500 nm thick on a mirror, with no reflection at its front, absorbs 12.8. With only the radiative loss of a perfect absorber with that gap, a film's efficiency would be 19.5%."]}, "run_times": {"this_property": ["HSE06 single point with band energies (32 atoms, 8 k-points, bands at 6 k-points): 58 s on 32 vCPUs (Intel Xeon).", "r²SCAN single point with independent-particle optics (32 atoms, 24 k-points, 265 bands, k·p interpolation between the k-points): 4.9 min on 4 vCPUs (Intel Xeon).", "r²SCAN single point with independent-particle optics (32 atoms, 24 k-points, 1 k-point for the optics, 61 empty bands): 21 s on 16 vCPUs (Intel Xeon).", "Together these used 56 vCPU-minutes."]}}